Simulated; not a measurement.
{"formula": "La2Mo2Ge2C", "space_group": "C2/m", "property": "optical response and colour of a metal", "method": {"name": "r²SCAN", "program": "dft", "known_error": "In our tests on 21 metals, its reflectance near 633 nm missed the measured one by 4 percentage points in the median, but by 19 to 28 in copper, TiN and AuAl₂, and in an earlier test by 38 in VN."}, "notes": ["The spectrum is that of independent particles, without local fields or spin–orbit coupling. The free electrons' damping isn't calculated, but taken as 0.1 eV. The transitions between bands are smeared by 0.1 eV, and their lifetimes, which would smooth peaks and dips, are left out.", "A reflectance is a flat surface's at normal incidence, and the colour is that of its mirror reflection in daylight. They and ε are means over polarisations. The film is free-standing and has that mean ε, and the sunlight is AM1.5G. The sphere is far smaller than the wavelength, and a value for a range is a mean over photon energy.", "r²SCAN misplaces the f levels of La, so the transitions from or to them are unreliable.", "The lowest plasmon is taken as the first energy at which ε₁ rises through zero with an ε₂ under 2, or under 5 if that zero is sharp. The strongest peak of energy loss can lie far higher. Over 8 eV ε₁ often grazes zero, so the plasmon can be many eV wide, and another zero could have counted. Its energy hasn't been tested against measurement."], "values": {"unscreened_plasma_energy_of_free_electrons_eV": 2.29, "least_unscreened_plasma_energy_over_polarisations_eV": 2.15, "polarisation_of_plasmon_and_onset": "in the direction in which the crystal conducts best", "lowest_plasmon_eV": 15.5, "interband_onset_eV": null, "reflectance_percent": {"450 nm": 48, "550 nm": 48, "633 nm": 49, "650 nm": 49}, "permittivity_at_633_nm": {"ε1": 7.1, "ε2": 20}, "interband_ε2": {"0.5 eV": 32, "0.75 eV": 30, "1 eV": 23, "1.25 eV": 22, "1.5 eV": 21, "2 eV": 20, "3 eV": 14, "5 eV": 9.8}, "colour_CIELAB": {"L*": 75, "a*": 1, "b*": 0, "C*": 1}, "sunlight_absorbed_by_an_opaque_piece_percent": 50, "daylight_through_a_10_nm_film_percent": 24, "width_of_hyperbolic_range_eV": 0.0, "absorption_of_a_small_sphere_in_water_um2_per_um3": {"400 to 700 nm": 13, "700 to 1350 nm": 4.8}, "mean_interband_ε2_from_800_to_2500_nm": 25}, "structure": {"cell": {"a": 11.371, "b": 4.005, "c": 7.532, "beta": 124.73}, "sites": [["La", "4i", 0.4269, 0, 0.7008], ["Mo", "4i", 0.2011, 0, 0.0716], ["Ge", "4i", 0.1443, 0, 0.6824], ["C", "2a", 0, 0, 0]], "relaxed_in": "r²SCAN", "starting_structure": "a calculated one from the Alexandria database"}, "ground_state": {"method": "r²SCAN", "program": "dft", "energy_above_hull_meV_per_atom": 29, "magnetic_order": "none"}, "notes_on_the_results": {"notes": ["The free electrons' plasma energy is 2.29 eV (2.5 at 20° from a, 2.2 at 55° from c and 2.2 along b). The plasmon is given for light polarised in the direction in which the crystal conducts best. That polarisation's ε₁ first rises through zero at 0.45 eV, but with an ε₂ of 61 that is too damped to count as a plasmon. The lowest zero that is sharp, or has little loss, is the plasmon at 15.50 eV.", "For light polarised in the direction in which the crystal conducts best, the ε₂ of the transitions between bands is already over 1 at 0.3 eV, the lowest energy that is looked at, so no onset is given. A clear window, in which it stays under 1 just above the plasmon, is looked for only where the plasmon lies under 5 eV.", "At 633 nm, depending on the polarisation, the reflectance runs from 45 to 52%, a contrast of 7 points.", "The absorption of a small sphere of it in water has no strong, clear peak between 0.5 and 5 eV, but rises to 49 μm² per μm³ by 5 eV. The sphere's plasmon needs ε₁ near −3.5 and a small ε₂.", "From 4.63 eV to 5.45 eV, ε₁ is negative for one polarisation and positive for another, and that is the widest of several such stretches. But to count as hyperbolic it has to be larger in size than ε₂ in both, and no such range is 0.05 eV wide. Within that stretch it comes nearest at 5.20 eV, where ε is −1.5 + 12i nearly perpendicular to the bc plane and 1.2 + 9.1i at 8° from c."]}, "run_times": {"this_property": ["r²SCAN single point with independent-particle optics (7 atoms, 450 k-points, 117 bands, k·p interpolation between the k-points): 2.2 min on 4 vCPUs (AMD EPYC)."]}}